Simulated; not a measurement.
{"formula": "LaNi2Sn2", "space_group": "P2_1/m", "property": "Bader charges", "method": {"name": "r²SCAN, with Bader's analysis of the density", "program": "our DFT code", "known_error": "In our tests on over 100 crystals, our DFT code's and VASP's mean charges of an element differed by 0.01 e in the median, and by about 0.3 e at most, in perchlorates, where our DFT code's match a calculation with all the electrons."}, "notes": ["Sites are numbered by element in the order of the structure's list, and are given only where an element's atoms differ by 0.05 e or more.", "A Bader charge is not an oxidation state: in a salt it's usually smaller, and in an alloy it also counts how the atoms share the space.", "Our own script averages the atoms' charges, and gives any maximum of the density on a bond between two like atoms of a non-metal or metalloid to those atoms.", "Electrons between the atoms, as in an electride, count as an atom's unless the density has a maximum there.", "The values leave out spin–orbit coupling."], "values": {"mean_charges_e": {"La": 1.53, "Ni": -0.6, "Sn": -0.16}, "charges_of_unlike_sites_e": {"Ni1": -0.67, "Ni2": -0.54, "Sn1": -0.23, "Sn2": -0.09}, "mean_basin_volumes_Å3": {"La": 22.3, "Ni": 16.6, "Sn": 23.0}}, "structure": {"cell": {"a": 4.508, "b": 4.454, "c": 10.12, "beta": 92.08}, "sites": [["La", "2e", 0.2331, 0.25, 0.2397], ["Ni", "2e", 0.2624, 0.25, 0.6276], ["Ni", "2e", 0.81, 0.25, 0.0015], ["Sn", "2e", 0.2896, 0.25, 0.8804], ["Sn", "2e", 0.7519, 0.25, 0.5002]], "relaxed_in": "r²SCAN", "starting_structure": "a calculated one from the Open Quantum Materials Database"}, "ground_state": {"method": "r²SCAN", "program": "our DFT code", "energy_above_hull_meV_per_atom": 0, "magnetic_order": "none"}, "run_times": {"this_property": ["Our DFT code, r²SCAN single point with Bader charges (10 atoms, 432 k-points): 40 s on 16 vCPUs (Intel Xeon)."]}}